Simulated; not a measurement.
{"formula": "BaSr2As4", "space_group": "Fdd2", "property": "Bader charges", "method": {"name": "r²SCAN+rVV10, with Bader's analysis of the density", "program": "our DFT code", "known_error": "In our tests on over 100 crystals, our DFT code's and VASP's mean charges of an element differed by 0.01 e in the median, and by about 0.3 e at most, in perchlorates, where our DFT code's match a calculation with all the electrons."}, "notes": ["Sites are numbered by element in the order of the structure's list, and are given only where an element's atoms differ by 0.05 e or more.", "A Bader charge is not an oxidation state: in a salt it's usually smaller, and in an alloy it also counts how the atoms share the space.", "Our own script averages the atoms' charges, and gives any maximum of the density on a bond between two like atoms of a non-metal or metalloid to those atoms."], "caution": "The crystal's structure or ground state is in some doubt; see the notes after the results.", "structure": {"cell": {"a": 14.885, "b": 18.065, "c": 6.208}, "sites": [["Ba", "8a", 0, 0, 0], ["Sr", "16b", 0.0024, 0.166, 0.4804], ["As", "16b", 0.0819, 0.3278, 0.5015], ["As", "16b", 0.087, 0.4971, 1.0029]], "relaxed_in": "r²SCAN+rVV10", "starting_structure": "a calculated one, made by putting other elements into a structure from the Materials Project or the Crystallography Open Database and relaxing it with the learned potential PET-OMat"}, "values": {"mean_charges_e": {"Ba": 1.3, "Sr": 1.42, "As": -1.04}, "charges_of_unlike_sites_e": {"As1": -1.23, "As2": -0.84}, "mean_basin_volumes_Å3": {"Ba": 27.7, "Sr": 20.5, "As": 35.0}}, "ground_state": {"method": "r²SCAN+rVV10", "program": "our DFT code", "energy_above_hull_meV_per_atom": 12, "magnetic_order": "none"}, "notes_on_the_results": {"notes": ["The remaining notes are on the crystal's structure and ground state.", "At its size, the gap in r²SCAN+rVV10 is typically 20 to 40% too narrow, by our tests, and can be under half the real one."]}, "run_times": {"this_property": ["Our DFT code, r²SCAN+rVV10 single point with Bader charges (14 atoms, 96 k-points): 86 s on 4 vCPUs (AMD EPYC)."]}}